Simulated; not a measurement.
{"formula": "BOS", "space_group": "P1", "property": "surface energy and band edges", "of": {"face": "(0 1 -1)", "terminations": ["O, with O at 0.09 Å and 2 B at 0.70 Å beneath it as cut", "2 S, with 2 B at 1.82 Å beneath it as cut"]}, "method": {"name": "r²SCAN+rVV10 on a slab, with HSE06 for the band edges that are marked so", "program": "dft", "known_error": "In our tests on ten faces, ionisation energies were on average 0.4 eV off in HSE06 and 0.8 in r²SCAN, and up to 1.1 and 1.7 too low (MgO), and seven faces' affinities 0.3 and 0.4 eV off on average, and up to 0.9 and 1.2; the surface energy is untested."}, "notes": ["Layers, chains or molecules can stay where the learned potential left them, with forces under the limit, so the outer atoms' moves are unsure.", "The cut breaks no bond between nearest neighbours.", "The slab's two sides differ, so its energy and stress are their means, and any pair of numbers is in the order of the terminations.", "The slab is bare and stoichiometric. A learned potential (PET-OMat) chose its cut and starting positions, from which r²SCAN+rVV10 relaxed it, with its middle held. A reconstruction may have been missed.", "The remaining notes are on the crystal's structure and ground state.", "The gap in r²SCAN+rVV10 is typically 20 to 30% too narrow, by our tests."], "caution": "Some of these results are doubtful; see the notes after them.", "structure": {"cell": {"a": 4.812, "b": 4.706, "c": 5.121, "alpha": 68.97, "beta": 62.82, "gamma": 60.17}, "sites": [["B", "1a", 0, 0, 0], ["B", "1a", 0.4786, 0.0149, 0.0119], ["O", "1a", 0.2384, 0.8828, 0.1325], ["O", "1a", 0.7378, 0.8992, 0.1175], ["S", "1a", 0.0418, 0.3158, 0.6628], ["S", "1a", 0.4351, 0.3567, 0.6954]], "relaxed_in": "r²SCAN+rVV10", "starting_structure": "a calculated one from the Alexandria database", "slab": {"atoms": 42, "thickness_A": 19.4, "surface_cell": {"a": 4.81, "b": 6.62, "gamma": 88.9}}}, "values": {"mean_surface_energy_J_per_m2": 0.17, "ionisation_energy_eV": [5.9, 5.79], "electron_affinity_eV": [4.53, 4.42], "ionisation_energy_hse06_eV": [6.43, 6.12], "electron_affinity_hse06_eV": [4.26, 3.95], "mean_tensile_surface_stress_averaged_over_directions_N_per_m": 0.0, "outer_atoms_move_out_from_slab_middle_A": [{"O": -0.16}, {"S": -0.14}]}, "ground_state": {"method": "r²SCAN+rVV10", "program": "dft", "energy_above_hull_meV_per_atom": 86, "magnetic_order": "none"}, "notes_on_the_results": {"notes": ["The final run, on a finer mesh than the relaxation's, leaves forces of up to 0.15 eV/Å, so the moves are rough."]}, "run_times": {"this_property": ["The learned potential PET-OMat, first guess at the structure, which DFT may not use (6 atoms): 11 s on 4 vCPUs (AMD EPYC).", "The learned potential PET-OMat, screening and relaxations of candidate slabs, 4 runs (at most 128 atoms): from 52 s (1 face) to 6.0 min (14 faces) on 16 vCPUs (AMD EPYC), summing to 9.8 min.", "r²SCAN+rVV10 single point, 6 runs (cell with vacuum): from 10 s (36 atoms, 20 k-points) to 31 s (42 atoms, 20 k-points) on 16 vCPUs, summing to 93 s.", "r²SCAN+rVV10 single point, 5 runs: from 8 s (6 atoms, 120 k-points) to 46 s (30 atoms, 6 k-points, cell with vacuum) on 4 vCPUs (Intel Xeon), summing to 1.7 min.", "r²SCAN+rVV10 relaxation in a fixed cell, 2 runs (12 k-points, cell with vacuum, 14 steps): 27 s (30 atoms) and 1.8 min (42 atoms) on 16 vCPUs.", "r²SCAN+rVV10 single point with band energies (42 atoms, 20 k-points, bands at 29 k-points, cell with vacuum): 37 s on 16 vCPUs (AMD EPYC).", "r²SCAN+rVV10 single point with band energies, 2 runs (6 atoms, bands at 1 k-point): 8 s (80 k-points) and 11 s (180 k-points) on 4 vCPUs (Intel Xeon).", "HSE06 single point with band energies (6 atoms, 180 k-points, bands at 3 k-points): 9 s on 16 vCPUs (AMD EPYC).", "HSE06 single point (30 atoms, 6 k-points, cell with vacuum): 47 s on 16 vCPUs (Intel Xeon).", "Together these used 4.2 vCPU-hours.", "These runs were for 4 cuts of its faces together."]}}